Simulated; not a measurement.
{"formula": "TmMoO4F", "space_group": "C2/m", "property": "point defect", "of": {"defect": "F vacancy"}, "method": {"name": "DD-RSH-CAM supercell at one k-point, with the atoms held where r²SCAN left them after a search in PBEsol, and corrected for its size", "program": "VASP 6.6.1, with our DFT code for the band gap and the permittivities, and pydefect 0.10.1 for the correction", "known_error": "Seven anion vacancies' levels were 0.2 eV from measured ones on average."}, "notes": ["Charges from +1 to −1 were calculated, in a supercell of 56 atoms whose images lie 9.7 Å apart. There, at one mean-value k-point, away from Γ, VASP relaxed five defect structures with PBEsol, and then, with r²SCAN, the best at each charge that the defect held. A relaxation stops, often at its first step in the second functional, once it is predicted to gain under 4 meV more in the first or 8 meV in the second, and that gain is counted. One that runs out of steps may have up to 50 meV left. The size correction (after Kumagai and Oba) uses a static permittivity of 7.5 to 9.8 by axis.", "Only the nearest neighbours are listed, so longer bonds may be left out.", "The remaining notes are on the crystal's structure and ground state.", "Tm is calculated as trivalent, with its 4f electrons held in the core, so their moment and levels are left out. Its PAW file is pslibrary's, regenerated with an added f projector that was set by agreement with VASP.", "Tm's empty 4f level may really lie below the conduction band, and narrow the gap.", "The gap in r²SCAN is usually too narrow, unless a real 4f level lies inside it."], "caution": "Some of these results are doubtful; see the notes after them.", "values": {"host_band_gap_eV": 7.32, "stable_charges": [1, 0], "further_charges_may_be_stable": true, "transition_levels": [{"charges": "+1/0", "above_valence_band_eV": 5.45, "below_conduction_band_eV": 1.87}]}, "structure": {"cell": {"a": 9.344, "b": 7.185, "c": 6.868, "beta": 108.5}, "sites": [["Tm", "4i", 0.2017, 0, 0.1052], ["Mo", "4i", 0.3475, 0, 0.7195], ["O", "4i", 0.2605, 0, 0.4548], ["O", "4i", 0.4563, 0, 0.2215], ["O", "8j", 0.2094, 0.3082, 0.158], ["F", "4i", 0.0128, 0, 0.8287]], "relaxed_in": "r²SCAN", "starting_structure": "a calculated one from the Open Quantum Materials Database"}, "ground_state": {"method": "r²SCAN", "program": "our DFT code", "energy_above_hull_meV_per_atom": 28, "magnetic_order_without_4f_moments": "none"}, "notes_on_the_results": {"notes": ["VASP then ran DD-RSH-CAM on two of the defect's structures and on the perfect cell, with the atoms held. Those are the states that were stable in r²SCAN or might become so, and the hybrid hasn't tested any other charge. The valence-band top is the perfect cell's highest level, moved by r²SCAN's step from its k-point to the true top, and the gap of 7.3 eV is DD-RSH-CAM's by our DFT code. The 4f electrons of Tm are held in the core, so any band edge, level or trapping that they would bring is left out. DD-RSH-CAM's share of exact exchange falls from 100% at short range to 32% at long range, which is the inverse of the crystal's electronic permittivity, and is half way between at 0.4 Å. Where a band edge is made of d levels whose shell isn't full, DD-RSH-CAM's gap can be far too wide: by 1 to 3 eV in the monoxides from MnO to NiO (Liu et al., 2020, J. Phys.: Condens. Matter 32, 015502). In our tests it is 0.7 eV too wide in TiO₂, whose shell is empty, and in LiCoO₂, whose cobalt has no moment, it is 6.5 eV where HSE06 gives 4.2.", "As the Fermi level rises through the gap, the defect's charge goes from +1 to 0. (+1/0) lies 5.45 eV above the valence-band top and 1.87 eV below the conduction-band bottom. No negative state was found to be stable in the gap (but no starting structure put a second electron into the first one's distortion).", "Counting from the valence-band top, the study from r²SCAN's energies, in HSE06's gap of 5.2 eV, has (+1/0) at 3.56 eV. That puts (+1/0) 1.66 eV below HSE06's conduction-band bottom. That study's energy at a charge of 0 isn't plain r²SCAN's, whose self-interaction tends to spread a carrier. The trapped electron's energy is taken from its orbital, as calculated in the same structure without that carrier.", "At a charge of +1, one F atom nearby moves 1.2 Å, to lie between two empty sites, and then has 2 Tm at 2.12 Å. At a charge of 0, with one unpaired electron and 84% of the atoms' spin on one Mo, one F atom nearby moves 1.1 Å, to lie between two empty sites, and then has 2 Tm at 2.10 to 2.14 Å.", "At a charge of 0, DD-RSH-CAM leaves a force of 1.0 eV/Å, net of any in the perfect cell, on an atom, so that state might gain up to some tenths of an eV by relaxing. With self-interaction taken out, the study in r²SCAN traps an electron 1.66 eV from the conduction-band bottom, at a charge of 0. Methods can differ by half an eV or more on such a carrier, even on one structure.", "The remaining notes are on the crystal's structure and ground state.", "The crystal lies 28 meV per atom above another structure of this formula, one from the Materials Project in space group P2_1/c."]}, "run_times": {"this_property": ["Our DFT code, r²SCAN DFPT permittivity and Born charges with their ground state (14 atoms, 48 k-points): 2.0 min on 16 vCPUs (Intel Xeon).", "Our DFT code, RPA@r²SCAN dielectric matrix at one q-point with its ground state (14 atoms, 4 k-points, 912 empty bands, 150 eV screening cutoff): 37 s on 16 vCPUs (Intel Xeon).", "Our DFT code, DD-RSH-CAM single point (14 atoms, 30 k-points): 71 s on 16 vCPUs (Intel Xeon).", "Our DFT code, DD-RSH-CAM's screened stand-in single point with band energies (14 atoms, 30 k-points, bands at 3 k-points): 79 s on 16 vCPUs (Intel Xeon).", "Our DFT code, r²SCAN single point (14 atoms, 48 k-points): 11 s on 4 vCPUs (Intel Xeon).", "Our DFT code, HSE06 single point with band energies (14 atoms, 30 k-points, bands at 3 k-points): 58 s on 16 vCPUs (Intel Xeon).", "Our DFT code, r²SCAN single point with band energies (14 atoms, 105 k-points, bands at 4 k-points): 32 s on 4 vCPUs (Intel Xeon).", "Our DFT code, r²SCAN DFPT Γ-point phonons, permittivity and Born charges with their ground state (14 atoms, 48 k-points): 4.7 min on 16 vCPUs (AMD EPYC).", "pydefect, finite-size charge corrections, 10 runs: 2 to 4 s each on 4 vCPUs (AMD EPYC), summing to 27 s.", "Its runs, timed or not, include those on the perfect crystal, and the semilocal search for the defect's structures."]}}